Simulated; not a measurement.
{"fragment": "CH3CCHC", "formula": "C4H4", "face": "HfSi(210)", "about": "Part of a network of reactions for the thermal atomic layer deposition of HfSi on itself. The slab was cut from the crystal at rev-vdW-DF2's lattice (a = 6.878, b = 3.778, c = 5.234 Å), and is 6.0 Å thick, with its lowest 42% of atoms held and Si outermost. In rev-vdW-DF2 it had the lowest surface energy of 39 endings of 9 low-index faces that aren't polar, each in its smallest cell, at chemical potentials midway between those of the film's equilibria with its two neighbouring solids. In rev-vdW-DF2's tests of this slab with Cl, CO and an adatom, a finer k-mesh than the energies' moved an energy of adsorption by up to 0.004 eV (0.2%), a wider cell (where the site was the same) by 0.009 eV (0.5%), and more held layers by 0.07 eV (4.1%), where the percentages are of those energies' mean size.", "method": "Plane-wave PAW DFT. rev-vdW-DF2 made the structures and vibrations, from starts that learned potentials proposed, and r²SCAN+rVV10, optB88-vdW and RPBE are single points on those structures. optB88-vdW is close kin to rev-vdW-DF2, so their agreement shows little, and RPBE has no dispersion, so it binds large fragments too weakly. A star marks what is adsorbed. Each fragment is alone in its cell on a clean face, where a film that grows is crowded and rough. Energies are electronic, with no zero-point energy unless they say so. The slab is Hf24Si24, with its lowest 20 atoms held, in a cell of 1.07 nm² by 22.5 Å, with a dipole correction. Its k-mesh is 2×2 shifted for structures and 3×3 for energies, which are extrapolated from a Gaussian smearing of 0.2 eV. Each energy had a search for lower electronic states. rev-vdW-DF2's also tested for a magnet, and the other methods have spin only where it found one. Free molecules and solids were relaxed in rev-vdW-DF2 too, in cells and meshes of their own, and each method has one cutoff for them and the slab. Atoms count as bonded within 1.22 times the sum of their covalent radii plus 0.1 Å, and hollows of different stacking aren't told apart. Wavenumbers are with the slab held still, so by the reduced mass the stretch of a bond to one of its atoms is too low, by up to about half where that atom is much the lighter.", "search": "The learned potential PET-MAD relaxed 112 starts, which were made by docking it at random sites. It then tried 64 changes to the lowest. Another learned potential relaxed 144 more starts. DFT relaxed 3 of the proposed structures.", "known_errors": ["Against 9 binding energies of H, O and small molecules on Ru, Rh and Ir, derived from measurements, the mean absolute error was 0.33 eV (29% of the mean size) in rev-vdW-DF2, 0.49 (43%) in r²SCAN+rVV10, 0.33 (29%) in optB88-vdW and 0.29 (25%) in RPBE. In rev-vdW-DF2, all of them were too strong. RPBE's error is mostly that of NH₃ and two alkanes, which it binds too weakly or not at all. In rev-vdW-DF2, 7 differences between them of over 0.2 eV (0.61 on average) were 25% off, and 100% had the right sign. So rev-vdW-DF2 missed our pass mark (0.2 eV and 25%, with differences under 50% off and 85% right in sign). Trends between faces are barely tested. No measured case had a halogen, a precursor or a large ligand, or was on Mo or a compound.", "A random 75 early fragments were searched again, about three times as hard and from another seed. In rev-vdW-DF2 that found a state over 0.1 eV lower (3% of a mean formation energy) in 6 of them, by at most 0.8 eV. The larger ones among them had had about 50 to 65 starts on PET-MAD, where later ones have 112."], "first_starts_that_became_something_else_on_PET-MAD": {"cyclo[C(CH3)CCH]*": 4}, "formation_energy_eV": {"reaction": "4 CH4(g) → CH3CCHC* + 6 H2(g)", "rev-vdW-DF2": 3.62, "r²SCAN+rVV10": 4.13, "optB88-vdW": 3.64, "RPBE": 5.13, "range": "1.51 eV, 37% of their mean size (0.51 eV without RPBE)", "signs": "agree"}, "in_rev-vdW-DF2": {"bonded": "C to 2 Hf and 1 Si (×2); C to 1 Hf (×2); H to 1 Hf", "bonds_to_the_slab_Å": {"C1–Si(s)": [1.98], "C1–Hf(s)": [2.15, 2.35], "C2–Hf(s)": [2.42], "C4–Si(s)": [1.94], "C4–Hf(s)": [2.47, 2.49], "C5–Hf(s)": [2.67], "H8–Hf(s)": [2.19]}, "own_bonds_Å": {"C1–C2": 1.4, "C2–H3": 1.1, "C2–C4": 1.45, "C4–C5": 1.52, "C5–H6": 1.1, "C5–H7": 1.1, "C5–H8": 1.13}, "bader_charge_e": -2.32, "bader_charges_e": {"C1": -1.23, "C2": -0.13, "H3": 0.03, "C4": -0.98, "C5": -0.03, "H6": 0.04, "H7": 0.04, "H8": -0.07}, "work_function_eV": {"clean": 4.4, "with_it": 4.04}, "d_band_centre_of_the_bonded_atoms_when_clean_eV": 1.4, "largest_move_of_a_slab_atom_Å": 0.29, "wavenumbers_cm-1": "148 193 229 298 323 358 404 451 481 641 814 917 989 1070 1156 1211 1339 1357 1383 1512 2621 2940 2953 3000", "poses_and_their_eV_above_it_on_the_structures_mesh": [["C to 2 Hf and 1 Si (×2); C to 1 Hf (×2); H to 1 Hf", 0.0], ["C to 2 Hf and 1 Si; C to 1 Hf; C to 1 Hf and 1 Si", 0.21], ["C to 2 Hf and 1 Si; C to 1 Hf; C to 2 Hf", 0.48]], "structure_Å": "C1 0.00 0.00 0.71; C2 -1.17 -0.15 1.47; H3 -1.14 -0.78 2.37; C4 -2.46 0.41 1.09; C5 -3.57 0.24 2.12; H6 -3.52 1.03 2.89; H7 -3.51 -0.75 2.60; H8 -4.64 0.31 1.77; Si(s) 0.05 1.36 -0.73; Hf(s) -1.54 -0.93 -0.80; Hf(s) 1.76 -0.68 -0.32; Hf(s) -4.42 0.47 -0.40; Si(s) -2.25 2.04 0.06"}, "run_times": ["a search for a fragment's poses with the learned potential PET-MAD (56 atoms): 275 s on 16 vCPUs (AMD EPYC).", "relaxations with a learned potential, and not DFT (56 atoms): 25 s on one shared H100.", "rev-vdW-DF2 relaxation of a slab, 4 runs (48 to 56 atoms): 68 to 102 s each on 16 vCPUs (AMD EPYC, Intel Xeon).", "rev-vdW-DF2 single point on a slab, with a search for lower electronic states, 3 runs (48 to 56 atoms): 25 to 443 s each on 16 vCPUs (Intel Xeon).", "r²SCAN+rVV10 single point on a slab, with a search for lower electronic states, 2 runs (48 to 56 atoms): 90 to 325 s each on 16 vCPUs (AMD EPYC, Intel Xeon).", "optB88-vdW single point on a slab, with a search for lower electronic states, 2 runs (48 to 56 atoms): 50 to 53 s each on 16 vCPUs (AMD EPYC).", "RPBE single point on a slab, with a search for lower electronic states, 2 runs (48 to 56 atoms): 24 to 46 s each on 16 vCPUs (AMD EPYC, Intel Xeon).", "rev-vdW-DF2 force constants of an adsorbate by finite differences in the DFT code, 2 runs (56 atoms): 452 to 861 s each on 16 vCPUs (AMD EPYC, Intel Xeon)."]}